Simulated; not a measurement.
{"formula": "SrMgCu2Ga2", "space_group": "P-3m1", "property": "relaxed structure and formation energy", "method": {"name": "r²SCAN", "program": "dft", "known_error": "On alloys and other crystals with few anions or none in our tests, it missed measured formation enthalpies by 0.05 eV per atom and volumes by 1.5% on average. Its competing phases and elements may have used any of our builds. Put on one zero, their energies agreed within 0.13 meV per atom in nine of ten, but about one magnetic run in fifty ended in another state."}, "notes": ["A learned potential took the relaxation's first steps, and DFT finished it. No distortion of lower symmetry was looked for, except any that an order of spins or orbitals brings, so the crystal may be unstable against one.", "The hull is built from a list of measured and predicted phases of these elements, in the same method. Most of those were relaxed by a learned potential and then loosely by DFT, which in a few left the potential's cell as it was.", "In our tests the cohesive energies of 22 transition metals missed by 0.4 eV per atom on average, and a compound carries its elements' errors in proportion.", "The states at the Fermi level are averaged over about 0.1 eV.", "The formation energy is relative to fcc Sr (ferromagnetic in r²SCAN, unlike the real metal; the moments lower that metal by about 8 meV per Sr atom), hcp Mg, fcc Cu and α-Ga.", "Our list of phases has no other structure of this formula, so none was compared."], "values": {"formation_energy_eV_per_atom": -0.332, "energy_above_hull_meV_per_atom": 32, "cohesive_energy_eV_per_atom": 3.16, "band_gap_eV": 0.0, "states_at_fermi_level_per_eV_per_atom": 0.34, "unenhanced_sommerfeld_coefficient_mJ_per_K2_per_mol_of_atoms": 0.81, "density_g_per_cm3": 5.37, "volume_Å3_per_atom": 19.5, "magnetic_order": "none", "dimensions_of_bonding": 3, "is_polar": false, "nearest_neighbours_Å": {"Cu–Ga": 2.48, "Mg–Cu": 2.76, "Sr–Ga": 3.35}, "neighbours": {"Sr": "6 Ga at 3.35 Å, 6 Cu at 3.49 Å and 2 Mg at 3.67 Å", "Mg": "6 Cu at 2.76 Å, 6 Ga at 2.85 Å and 2 Sr at 3.67 Å", "Cu": "4 Ga (3 at 2.48 and 1 at 2.63 Å), 3 Mg at 2.76 Å, 3 Cu at 3.46 Å and 3 Sr at 3.49 Å", "Ga": "4 Cu (3 at 2.48 and 1 at 2.63 Å), 3 Mg at 2.85 Å and 3 Sr at 3.35 Å"}, "shortest_distances_of_other_pairs_Å": {"Ga–Ga": 3.77}, "lowest_mixture_of_other_formulas": [{"formula": "MgCu2", "space_group": "Fd-3m", "share_of_atoms": 0.5, "formation_energy_eV_per_atom": -0.126, "structure_is_from": "the Materials Project"}, {"formula": "SrGa2", "space_group": "P6/mmm", "share_of_atoms": 0.5, "formation_energy_eV_per_atom": -0.602, "structure_is_from": "the Materials Project"}], "energy_above_that_mixture_meV_per_atom": 32}, "structure": {"cell": {"a": 4.288, "c": 7.347}, "sites": [["Sr", "1a", 0, 0, 0], ["Mg", "1b", 0, 0, 0.5], ["Cu", "2d", "1/3", "2/3", 0.3353], ["Ga", "2d", "1/3", "2/3", 0.6935]], "relaxed_in": "r²SCAN", "before_relaxation": {"source": "a calculated one from the Alexandria database", "space_group": "P-3m1", "cell": {"a": 4.344, "c": 7.34}, "sites": [["Sr", "1a", 0, 0, 0], ["Mg", "1b", 0, 0, 0.5], ["Cu", "2d", "1/3", "2/3", 0.3304], ["Ga", "2d", "1/3", "2/3", 0.6968]]}}, "notes_on_the_results": {"notes": ["No lower state came from starting with parallel spins."]}, "run_times": {"relaxation_and_ground_state": ["The learned potential PET-MAD, first guess at the structure, which DFT may not use (6 atoms): 12 s on 4 vCPUs (AMD EPYC).", "r²SCAN single point, 5 runs (6 atoms): from 7 s (320 k-points, light settings) to 12 s (972 k-points) on 4 vCPUs (AMD EPYC), summing to 50 s.", "r²SCAN relaxation (6 atoms, 375 k-points, 5 steps): 12 s on 4 vCPUs (AMD EPYC).", "r²SCAN relaxation (6 atoms, 972 k-points, 5 steps): 10 s on 16 vCPUs (AMD EPYC).", "r²SCAN single point with band energies (6 atoms, 450 k-points, bands at 237 k-points): 26 s on 4 vCPUs (AMD EPYC).", "Together these used 9.3 vCPU-minutes."]}}